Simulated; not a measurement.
{"material": "Au(001) on Ta-ended Ta₂N(0001) (ε-Fe₂N structure)", "family": "metal films on conducting carbides and nitrides", "design": {"metal": "Au(001)", "substrate": "Ta2N(0001):Ta"}, "interface": "Au(001) on Ta-ended Ta₂N(0001) (ε-Fe₂N structure)", "metal_structure": "fcc", "model": "A clean film on a clean face, at 0 K. It is strained to a common cell with at least six of its atoms to a layer, and never to a smaller one or a multiple of that, even where the two lattices match, so it usually meets the face at many different sites. The work of adhesion is the work to part them, or twice the metal's surface energy if that is less. The contact angle follows from it by the Young–Dupré equation.", "method": "r²SCAN+rVV10 with PAW at 450 eV, in the DFT code. The learned potential PET-MAD searched for the face's reconstruction and the film's placing, and DFT relaxed the lowest that it found, with the ceramic's lower half held and the film's outer layers rigid. There is no dipole correction. Each material's crystal and surface energy, and an insulator's band edges, were calculated once beforehand, and aren't among this design's timed runs.", "check_against_measurements": {"summary": "The work of adhesion was compared with published wetting, mostly read at second hand (Samsonov 1980, Xiao 1996, Nicholas 1998, Frage 2002, and others). Nearly all is of liquid drops, whose works were divided by 0.78, the median ratio of the liquids' measured tensions to the calculated surface energies. Only six pairs on these crystals were scored, too few for a verdict. Changes between Ag, Cu, Co and Ni on TiN were 0.89 J/m² off, against 1.68 for predicting none. The one change of substrate was 2.7 J/m² off, against a single doubtful angle for Co on ZrN, so the least change is supported only for a change of metal. On TiN and TiC, Ag, Cu, Co and Sn came out 0.5 to 1.2 J/m² too high. Pairs that reacted in the laboratory or were disputed were left out, though some are allowed here, such as Co on TiC. The angle was not scored, and the height is unchecked. Those six are all on the rock salt structure. Two that were found later, Cu on Mo₂C and Ag on Ti₂SnC, were missed by 0.1 and 0.2 J/m². The second was calculated to wet fully, so its value is just twice silver's surface energy. The other structures are unchecked, as are films of Sb, Bi and compounds.", "properties": {"work of adhesion": {"bar": "missed, with an error in a change of 1.30 J/m² where at most 0.45 was allowed, on 4 independent changes where 8 were needed", "least_change_taken_as_resolved": "1.5 J/m²"}}}, "warnings": ["This face's ending names its highest atoms, or an ionic crystal's highest cation, which needn't make up its whole outer plane."], "caution": "Some of these results are doubtful; see the notes after them.", "work_of_adhesion_J_per_m2": 2.79, "work_to_part_J_per_m2": 4.35, "work_to_part_before_sides_relax_J_per_m2": 4.75, "work_to_part_by_PET_MAD_J_per_m2": 4.02, "given_back_as_sides_relax_J_per_m2": {"film": 0.34, "ceramic": 0.06}, "contact_angle_degrees": 0, "metal_surface_energy_J_per_m2": 1.39, "ceramic_surface_energy_mean_of_both_faces_J_per_m2": 3.24, "first_layer_above_highest_ceramic_atom_angstrom": 2.1, "first_layer_to_nearest_ceramic_atom": {"Au–Ta": {"least_angstrom": 2.74, "mean_angstrom": 2.78, "film_atoms": 15, "film_atoms_near_the_least": 15, "near_means_within_angstrom": 0.35}, "Au–N": {"least_angstrom": 3.34, "mean_angstrom": 4.14, "film_atoms": 15, "film_atoms_near_the_least": 5, "near_means_within_angstrom": 0.35}}, "in_the_top_angstrom_of_a_cell_of_the_bare_face": "3 Ta", "area_angstrom2": 120.7, "film_principal_strains": [-0.0027, -0.0404], "angle_as_laid_between_film_shortest_in_plane_bond_and_face_shortest_repeat_degrees": 12.2, "k_mesh": [3, 2, 1], "crystals": ["Ta₂N is indexed in P-31m, with a = 5.279 Å, c = 4.921 Å, as DFT relaxed it. It started from the Materials Project's entry mp-1079438, which PET-MAD relaxed first."], "structure_relaxed_by_PET_MAD": {"cell_angstrom": [[7.918, 4.572, 0.0], [-10.558, 9.143, 0.0], [0.0, 0.0, 28.212]], "elements": ["Ta", "Ta", "Ta", "Ta", "Ta", "Ta", "Ta", "Ta", "Ta", "Ta", "Ta", "Ta", "Ta", "Ta", "Ta", "N", "N", "N", "N", "N", "Ta", "Ta", "Ta", "Ta", "Ta", "Ta", "Ta", "Ta", "Ta", "Ta", "Ta", "Ta", "Ta", "Ta", "Ta", "N", "N", "N", "N", "N", "N", "N", "N", "N", "N", "Ta", "Ta", "Ta", "Ta", "Ta", "Ta", "Ta", "Ta", "Ta", "Ta", "Ta", "Ta", "Ta", "Ta", "Ta", "N", "N", "N", "N", "N", "Ta", "Ta", "Ta", "Ta", "Ta", "Ta", "Ta", "Ta", "Ta", "Ta", "Ta", "Ta", "Ta", "Ta", "Ta", "N", "N", "N", "N", "N", "N", "N", "N", "N", "N", "Au", "Au", "Au", "Au", "Au", "Au", "Au", "Au", "Au", "Au", "Au", "Au", "Au", "Au", "Au", "Au", "Au", "Au", "Au", "Au", "Au", "Au", "Au", "Au", "Au", "Au", "Au", "Au", "Au", "Au", "Au", "Au", "Au", "Au", "Au", "Au", "Au", "Au", "Au", "Au", "Au", "Au", "Au", "Au", "Au", "Au", "Au", "Au", "Au", "Au", "Au", "Au", "Au", "Au", "Au", "Au", "Au", "Au", "Au", "Au"], "positions_angstrom": [[-3.497, 6.153, 13.779], [-0.938, 1.54, 13.807], [1.792, 6.131, 13.858], [-0.899, 10.69, 13.764], [-6.189, 10.682, 13.796], [-0.837, 7.596, 13.808], [1.741, 3.035, 13.816], [4.396, 7.624, 13.835], [-6.194, 7.605, 13.756], [-3.586, 12.174, 13.795], [-3.482, 9.151, 13.765], [-0.831, 4.6, 13.804], [1.806, 9.15, 13.793], [-8.812, 9.15, 13.77], [4.413, 4.574, 13.867], [0.014, 9.146, 12.571], [2.645, 4.578, 12.607], [-2.626, 4.58, 12.587], [-5.284, 9.149, 12.562], [-10.588, 9.148, 12.573], [-4.406, 7.631, 11.354], [-1.766, 3.068, 11.371], [0.878, 7.631, 11.362], [-1.776, 12.204, 11.365], [3.513, 3.069, 11.383], [-1.762, 6.083, 11.353], [0.863, 1.52, 11.362], [3.512, 6.086, 11.385], [0.875, 10.652, 11.351], [-4.416, 10.655, 11.348], [-1.744, 9.139, 11.36], [0.901, 4.578, 11.38], [-4.376, 4.571, 11.367], [-7.035, 9.148, 11.35], [6.165, 4.577, 11.354], [-2.639, 7.62, 10.114], [0.001, 3.058, 10.12], [2.645, 7.619, 10.12], [-7.925, 7.62, 10.116], [5.271, 3.054, 10.116], [-5.274, 6.094, 10.115], [5.273, 6.104, 10.12], [0.006, 6.096, 10.118], [-2.639, 10.667, 10.116], [2.636, 1.536, 10.121], [-3.519, 6.095, 8.859], [-0.88, 1.523, 8.859], [1.76, 6.095, 8.859], [-0.88, 10.667, 8.859], [-6.158, 10.667, 8.859], [-0.879, 7.62, 8.859], [1.76, 3.049, 8.859], [-3.519, 3.049, 8.859], [-6.158, 7.62, 8.859], [-3.519, 12.192, 8.859], [-3.52, 9.143, 8.859], [-0.881, 4.572, 8.859], [1.759, 9.143, 8.859], [-8.799, 9.143, 8.859], [4.398, 4.572, 8.859], [0.0, 9.143, 7.675], [2.64, 4.571, 7.675], [-2.639, 4.571, 7.675], [-5.279, 9.143, 7.675], [-10.558, 9.143, 7.675], [-4.375, 7.578, 6.427], [-1.736, 3.007, 6.427], [0.904, 7.578, 6.427], [-1.736, 12.15, 6.427], [3.543, 3.007, 6.427], [-1.736, 6.136, 6.427], [0.903, 1.564, 6.427], [3.543, 6.136, 6.427], [-7.015, 6.136, 6.427], [-4.376, 10.707, 6.427], [-1.805, 9.143, 6.427], [0.834, 4.572, 6.427], [-4.445, 4.572, 6.427], [-7.084, 9.143, 6.427], [6.113, 4.572, 6.427], [-2.639, 7.62, 5.5], [0.001, 3.048, 5.5], [2.64, 7.62, 5.5], [-7.918, 7.62, 5.5], [-5.278, 12.191, 5.5], [-5.279, 6.095, 5.5], [5.279, 6.095, 5.5], [0.0, 6.095, 5.5], [-2.639, 10.667, 5.5], [-7.918, 10.667, 5.5], [5.317, 9.209, 15.962], [2.654, 7.71, 16.048], [7.968, 10.683, 16.028], [2.672, 10.738, 15.937], [0.031, 9.229, 15.972], [5.356, 12.23, 15.963], [-0.028, 12.222, 15.938], [-2.634, 10.684, 15.962], [2.686, 13.679, 15.923], [-0.025, 15.169, 15.973], [-2.73, 13.697, 15.974], [2.606, 16.692, 16.039], [7.897, 7.587, 15.977], [-5.321, 15.263, 16.056], [-0.011, 18.237, 16.051], [6.396, 10.545, 18.379], [4.722, 8.214, 18.446], [2.774, 6.176, 18.426], [4.257, 12.354, 18.445], [2.575, 9.994, 18.514], [0.602, 7.914, 18.381], [2.292, 14.319, 18.507], [0.569, 11.917, 18.539], [-1.506, 9.78, 18.405], [0.247, 16.2, 18.47], [-1.434, 13.851, 18.396], [-3.499, 11.784, 18.408], [-1.931, 17.961, 18.396], [-3.622, 15.621, 18.411], [-5.621, 13.594, 18.426], [4.591, 10.342, 20.662], [2.655, 8.209, 20.662], [8.638, 10.647, 20.662], [2.479, 12.171, 20.662], [0.544, 10.038, 20.662], [6.527, 12.476, 20.662], [0.368, 14.0, 20.662], [-1.568, 11.866, 20.662], [4.415, 14.304, 20.662], [-1.744, 15.828, 20.662], [-3.679, 13.695, 20.662], [2.303, 16.133, 20.662], [6.702, 8.514, 20.662], [-5.791, 15.524, 20.662], [0.192, 17.962, 20.662], [6.615, 10.495, 22.712], [4.679, 8.361, 22.712], [2.743, 6.228, 22.712], [4.503, 12.323, 22.712], [2.567, 10.19, 22.712], [0.632, 8.056, 22.712], [2.392, 14.152, 22.712], [0.456, 12.018, 22.712], [-1.48, 9.885, 22.712], [0.28, 15.981, 22.712], [-1.656, 13.847, 22.712], [-3.591, 11.714, 22.712], [-1.832, 17.809, 22.712], [-3.767, 15.676, 22.712], [-5.703, 13.542, 22.712]]}, "structure_relaxed_by_DFT": {"cell_angstrom": [[7.918, 4.572, 0.0], [-10.558, 9.143, 0.0], [0.0, 0.0, 28.212]], "elements": ["Ta", "Ta", "Ta", "Ta", "Ta", "Ta", "Ta", "Ta", "Ta", "Ta", "Ta", "Ta", "Ta", "Ta", "Ta", "N", "N", "N", "N", "N", "Ta", "Ta", "Ta", "Ta", "Ta", "Ta", "Ta", "Ta", "Ta", "Ta", "Ta", "Ta", "Ta", "Ta", "Ta", "N", "N", "N", "N", "N", "N", "N", "N", "N", "N", "Ta", "Ta", "Ta", "Ta", "Ta", "Ta", "Ta", "Ta", "Ta", "Ta", "Ta", "Ta", "Ta", "Ta", "Ta", "N", "N", "N", "N", "N", "Ta", "Ta", "Ta", "Ta", "Ta", "Ta", "Ta", "Ta", "Ta", "Ta", "Ta", "Ta", "Ta", "Ta", "Ta", "N", "N", "N", "N", "N", "N", "N", "N", "N", "N", "Au", "Au", "Au", "Au", "Au", "Au", "Au", "Au", "Au", "Au", "Au", "Au", "Au", "Au", "Au", "Au", "Au", "Au", "Au", "Au", "Au", "Au", "Au", "Au", "Au", "Au", "Au", "Au", "Au", "Au", "Au", "Au", "Au", "Au", "Au", "Au", "Au", "Au", "Au", "Au", "Au", "Au", "Au", "Au", "Au", "Au", "Au", "Au", "Au", "Au", "Au", "Au", "Au", "Au", "Au", "Au", "Au", "Au", "Au", "Au"], "positions_angstrom": [[-3.479, 6.171, 13.742], [-0.975, 1.541, 13.763], [1.82, 6.133, 13.844], [-0.918, 10.68, 13.729], [-6.212, 10.668, 13.77], [-0.802, 7.573, 13.782], [1.746, 3.016, 13.785], [4.394, 7.626, 13.801], [-6.22, 7.592, 13.713], [-3.619, 12.158, 13.755], [-3.482, 9.143, 13.729], [-0.813, 4.602, 13.766], [1.817, 9.136, 13.76], [-8.837, 9.14, 13.74], [4.41, 4.556, 13.855], [0.014, 9.136, 12.558], [2.651, 4.572, 12.599], [-2.623, 4.583, 12.571], [-5.292, 9.14, 12.546], [-10.598, 9.141, 12.557], [-4.405, 7.615, 11.346], [-1.756, 3.059, 11.359], [0.887, 7.611, 11.352], [-1.773, 12.183, 11.358], [3.523, 3.054, 11.378], [-1.754, 6.095, 11.345], [0.871, 1.532, 11.361], [3.53, 6.102, 11.39], [0.879, 10.654, 11.347], [-4.409, 10.657, 11.345], [-1.76, 9.129, 11.358], [0.892, 4.578, 11.381], [-4.392, 4.573, 11.363], [-7.052, 9.142, 11.343], [6.153, 4.572, 11.34], [-2.642, 7.618, 10.111], [0.006, 3.057, 10.119], [2.649, 7.614, 10.119], [-7.927, 7.615, 10.116], [5.272, 3.046, 10.113], [-5.277, 6.09, 10.112], [5.274, 6.103, 10.117], [0.008, 6.091, 10.115], [-2.639, 10.66, 10.116], [2.634, 1.533, 10.121], [-3.519, 6.095, 8.859], [-0.88, 1.523, 8.859], [1.76, 6.095, 8.859], [-0.88, 10.667, 8.859], [-6.158, 10.667, 8.859], [-0.879, 7.62, 8.859], [1.76, 3.049, 8.859], [-3.519, 3.049, 8.859], [-6.158, 7.62, 8.859], [-3.519, 12.192, 8.859], [-3.52, 9.143, 8.859], [-0.881, 4.572, 8.859], [1.759, 9.143, 8.859], [-8.799, 9.143, 8.859], [4.398, 4.572, 8.859], [0.0, 9.143, 7.675], [2.64, 4.571, 7.675], [-2.639, 4.571, 7.675], [-5.279, 9.143, 7.675], [-10.558, 9.143, 7.675], [-4.375, 7.578, 6.427], [-1.736, 3.007, 6.427], [0.904, 7.578, 6.427], [-1.736, 12.15, 6.427], [3.543, 3.007, 6.427], [-1.736, 6.136, 6.427], [0.903, 1.564, 6.427], [3.543, 6.136, 6.427], [-7.015, 6.136, 6.427], [-4.376, 10.707, 6.427], [-1.805, 9.143, 6.427], [0.834, 4.572, 6.427], [-4.445, 4.572, 6.427], [-7.084, 9.143, 6.427], [6.113, 4.572, 6.427], [-2.639, 7.62, 5.5], [0.001, 3.048, 5.5], [2.64, 7.62, 5.5], [-7.918, 7.62, 5.5], [-5.278, 12.191, 5.5], [-5.279, 6.095, 5.5], [5.279, 6.095, 5.5], [0.0, 6.095, 5.5], [-2.639, 10.667, 5.5], [-7.918, 10.667, 5.5], [5.334, 9.245, 15.922], [2.657, 7.732, 16.039], [8.003, 10.675, 16.012], [2.68, 10.747, 15.866], [0.034, 9.247, 15.953], [5.401, 12.236, 15.92], [-0.061, 12.213, 15.875], [-2.655, 10.669, 15.913], [2.692, 13.626, 15.88], [-0.055, 15.126, 15.933], [-2.808, 13.683, 15.951], [2.578, 16.632, 16.023], [7.879, 7.58, 15.916], [-5.363, 15.279, 16.034], [-0.02, 18.193, 16.055], [6.348, 10.552, 18.284], [4.718, 8.172, 18.344], [2.755, 6.153, 18.358], [4.201, 12.362, 18.331], [2.58, 9.967, 18.405], [0.589, 7.897, 18.31], [2.274, 14.359, 18.409], [0.595, 11.905, 18.432], [-1.513, 9.771, 18.314], [0.237, 16.24, 18.364], [-1.387, 13.853, 18.29], [-3.483, 11.796, 18.324], [-1.973, 17.966, 18.304], [-3.602, 15.601, 18.318], [-5.609, 13.599, 18.35], [4.59, 10.342, 20.512], [2.655, 8.208, 20.512], [8.638, 10.646, 20.512], [2.479, 12.17, 20.512], [0.543, 10.037, 20.512], [6.526, 12.475, 20.512], [0.367, 13.999, 20.512], [-1.568, 11.866, 20.512], [4.414, 14.304, 20.512], [-1.744, 15.828, 20.512], [-3.68, 13.694, 20.512], [2.303, 16.132, 20.512], [6.702, 8.513, 20.512], [-5.791, 15.523, 20.512], [0.191, 17.961, 20.512], [6.614, 10.494, 22.562], [4.678, 8.361, 22.562], [2.743, 6.227, 22.562], [4.502, 12.323, 22.562], [2.567, 10.189, 22.562], [0.631, 8.056, 22.562], [2.391, 14.151, 22.562], [0.455, 12.018, 22.562], [-1.48, 9.884, 22.562], [0.279, 15.98, 22.562], [-1.656, 13.847, 22.562], [-3.592, 11.713, 22.562], [-1.832, 17.809, 22.562], [-3.768, 15.675, 22.562], [-5.703, 13.542, 22.562]]}, "work_of_adhesion_is_capped": "The calculated work to part is larger than the metal's own work of cohesion, so the work of adhesion is the latter. The work to part is the interface's, and a margin of under about 0.1 J/m² doesn't settle which would break first.", "notes_on_the_results": {"warnings": ["The first layer's atoms have moved sideways against one another by 1.1 Å in rms, so that layer has turned or rearranged under the rest of the film, and the results are for that structure. In PET-MAD this placing takes 4.02 J/m² to part, against a median of 4.02 for all 16.", "Relaxed from where they part, the two sides would give 4.51 J/m². The work to part is less, since a side lies lower when it's relaxed as it was first made."]}, "run_times": ["search of a film's placings with PET-MAD (150 atoms): 185 s on 16 vCPUs (AMD EPYC).", "r²SCAN+rVV10 relaxation of a slab, 5 runs (60 to 150 atoms): 75 to 957 s each on 16 vCPUs (AMD EPYC, Intel Xeon)."]}